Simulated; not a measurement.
{"formula": "Cu2InSeS2", "space_group": "Cc", "property": "surface energy and work function", "of": {"face": "(1 1 0)", "terminations": ["half a plane of S, with Cu at 0.24 Å and S at 0.65 Å beneath it as cut", "half a plane of S, with CuSe at 0.89 Å beneath it as cut"]}, "method": {"name": "r²SCAN on a slab", "program": "dft", "known_error": "In our r²SCAN tests, work functions were 0.2 eV too low on average and up to 0.7 (37 faces of 16 crystals), and five elements' mean surface energies within 21% of measurement; compounds' are untested."}, "notes": ["The surface stress is rough: in our test on one face of a metal, it went from 0.8 to 1.9 N/m with the mesh and the thickness.", "The cut leaves half of one plane on each side, and a face that ends in a whole plane can have very different values.", "The cut breaks 5.6 Cu–S (2.27 to 2.28 Å), 4.5 Cu–Se (2.46 Å) and 1.1 In–S (2.47 Å) bonds per nm², for the two new faces together.", "The slab's two sides differ, so its energy and stress are their means, and any pair of numbers is in the order of the terminations.", "The slab is bare and stoichiometric. A learned potential (PET-OMat) chose its cut and starting positions, from which r²SCAN relaxed it, with its middle held. A reconstruction may have been missed, and no other thickness was tried."], "caution": "Some of these results are doubtful; see the notes after them.", "structure": {"cell": {"a": 6.768, "b": 11.642, "c": 6.7, "beta": 109.25}, "sites": [["Cu", "4a", 0, 0.08, 0], ["Cu", "4a", 0.0382, 0.2371, 0.504], ["In", "4a", 0.0371, 0.4038, 0.0251], ["Se", "4a", 0.3832, 0.0958, 0.115], ["S", "4a", 0.3897, 0.2669, 0.6448], ["S", "4a", 0.4232, 0.417, 0.1442]], "relaxed_in": "r²SCAN", "starting_structure": "a calculated one from the Open Quantum Materials Database", "slab": {"atoms": 48, "thickness_A": 11.2, "surface_cell": {"a": 8.68, "b": 10.26, "gamma": 90.3}}}, "values": {"mean_surface_energy_J_per_m2": 0.55, "work_function_eV": [5.66, 5.63], "mean_tensile_surface_stress_averaged_over_directions_N_per_m": -0.1, "outer_atoms_move_out_from_slab_middle_A": [{"S": 0.04}, {"S": -0.18}]}, "ground_state": {"method": "r²SCAN", "program": "dft", "energy_above_hull_meV_per_atom": 5, "magnetic_order": "none"}, "notes_on_the_results": {"notes": ["Relaxing forms new Cu–Cu bonds of 2.46 Å.", "It moves Cu atoms by up to 1.6 Å, so the values are of a face that has rearranged, and may no longer end as it was cut.", "Another cut of this face gives 0.49 J/m², as the mean of its two sides."]}, "run_times": {"this_property": ["The learned potential PET-OMat, first guess at the structure, which DFT may not use (12 atoms): 12 s on 4 vCPUs (Intel Xeon).", "The learned potential PET-OMat, screening and relaxations of candidate slabs, 3 runs (at most 112 atoms): from 71 s (1 face) to 6.8 min (14 faces) on 16 vCPUs (AMD EPYC), summing to 9.8 min.", "r²SCAN relaxation in a fixed cell, 6 runs (cell with vacuum): from 38 s (24 atoms, 36 k-points, 5 steps) to 2.5 min (48 atoms, 20 k-points, 9 steps) on 16 vCPUs (AMD EPYC), summing to 6.2 min.", "r²SCAN single point, 10 runs: from 30 s (12 atoms, 891 k-points) to 5.0 min (48 atoms, 42 k-points, cell with vacuum) on 16 vCPUs, summing to 16 min.", "Together these used 8.5 vCPU-hours.", "These runs were for 6 cuts of its faces together."]}}